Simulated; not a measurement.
{"formula": "Ni3AuN", "space_group": "Pm-3m", "property": "Bader charges", "method": {"name": "r²SCAN, with Bader's analysis of the density", "program": "our DFT code", "known_error": "In our tests on over 100 crystals, our DFT code's and VASP's mean charges of an element differed by 0.01 e in the median, and by about 0.3 e at most, in perchlorates, where our DFT code's match a calculation with all the electrons."}, "notes": ["A Bader charge is not an oxidation state: in a salt it's usually smaller, and in an alloy it also counts how the atoms share the space.", "Our own script averages the atoms' charges, and gives any maximum of the density on a bond between two like atoms of a non-metal or metalloid to those atoms.", "Electrons between the atoms, as in an electride, count as an atom's unless the density has a maximum there.", "The values leave out spin–orbit coupling."], "caution": "The crystal's structure or ground state is in some doubt; see the notes after the results.", "values": {"mean_charges_e": {"Ni": 0.58, "Au": -0.52, "N": -1.21}, "mean_basin_volumes_Å3": {"Ni": 9.5, "Au": 18.4, "N": 7.9}}, "structure": {"cell": {"a": 3.801}, "sites": [["Ni", "3c", 0, 0.5, 0.5], ["Au", "1a", 0, 0, 0], ["N", "1b", 0.5, 0.5, 0.5]], "relaxed_in": "r²SCAN", "starting_structure": "a calculated one, made by putting other elements into a structure from the Materials Project or the Crystallography Open Database and relaxing it with the learned potential PET-OMat"}, "ground_state": {"method": "r²SCAN", "program": "our DFT code", "energy_above_hull_meV_per_atom": 0, "magnetic_order": "ferromagnetic"}, "notes_on_the_results": {"notes": ["The remaining notes are on the crystal's structure and ground state.", "DFT often gives a metal weak moments that the real one lacks, so this one's may not be real."]}, "run_times": {"this_property": ["Our DFT code, r²SCAN single point with Bader charges (5 atoms, 1,458 k-points, spin-polarised): 27 s on 4 vCPUs (AMD EPYC)."]}}